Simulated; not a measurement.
{"material": "amorphous Si₁₃Sb₇Te₈₀", "family": "selector and phase-change alloys", "design": {"base": "Te", "second": "Sb", "second_percent": 7, "third": "Si", "third_percent": 13, "fourth": null, "fourth_percent": 0}, "nominal_atomic_percent": {"Sb": 7.0, "Si": 13.0, "Te": 80.0}, "method": "One cell of this glass, which learned potentials quenched from the melt and DFT then relaxed. One cell's values scatter about the glass's. The melts were cooled under a load, which was chosen to bring six trial glasses near their measured densities. So fast a quench leaves more disorder than a real glass has, and the composition may really crystallise or unmix. VASP then calculated the cells in r²SCAN+rVV10 at one k-point, without spin. A cell counts as relaxed if no force is over 0.15 eV/Å. A learned potential proposes how the ions follow a strain or a field, and directions in which it slides are pinned. That can leave one cell's modulus a fifth too high. The moduli are Voigt's averages, an upper bound. Neighbours are counted within 0.4 Å of the sum of their covalent radii but not across four-membered rings, and their means are over the atoms. The mean bond length averages each kind of bond's median. The formation energy is from the elements' crystals and molecules, whose runs had their own cutoff and k-meshes, with no correction. The electrons' responses are plain r²SCAN's. The spectrum is of independent electrons on a finer mesh, with the empty bands raised by HSE06's shift. Tauc's line is fitted where α is 100,000 to 400,000 per cm. The index is at 1550 nm, from that spectrum alone. The index leaves out the defects' absorption, below the Tauc gap or under 0.25 eV in r²SCAN. A nearly gapless cell's index can be a fifth from the others'.", "check_against_measurements": {"summary": "Against measurements on chalcogenide films and glasses, this method's mean error, and its root-mean-square error in a change, were: density 3% low and 4% (32 cases, and 1 with no value); Young's modulus 14% low and 20% (32 cases); index 7% high and 11% (18 cases); dielectric constant κ 4% high and 24% (8 cases, and 2 with no value); Tauc gap 22% low and 29% (27 cases). Over amorphous materials of all sorts, they were 1% high and 2% for 50 bond lengths, and 1% high and 13% for 53 coordination numbers. Between like materials the Tauc gap did no better than predicting no change. There were too few cases to judge dielectric constant κ. No formation energy or thermal conductivity was compared.", "properties": {"density": {"bar": "met", "least_change_taken_as_resolved": "10%"}, "Young's modulus": {"bar": "missed, with an error in a change of 20%, against a bar of 13% and 44% for predicting no change", "least_change_taken_as_resolved": "22%"}, "refractive index": {"bar": "missed, with an error in a change of 11%, against a bar of 3.5% and 22% for predicting no change", "least_change_taken_as_resolved": "13%"}, "mean bond length": {"bar": "missed, with an error in a change of 2.7% among films, against a bar of 2% and 22% for predicting no change", "least_change_taken_as_resolved": "4%"}, "mean coordination number": {"bar": "missed, with an error in a change of 13% (15% among films), against a bar of 10% and 69% for predicting no change", "least_change_taken_as_resolved": "17%"}}, "failed": {"Tauc gap, between like materials": "an error in a change of 29%, against a bar of 9% and 24% for predicting no change"}}, "atoms_in_the_cell": {"Sb": 6, "Si": 13, "Te": 79}, "density_g_per_cm3": 5.233, "youngs_modulus_gpa": 19.154, "mean_coordination": 2.531, "mean_bond_length_angstrom": 2.724, "formation_energy_ev_per_atom": 0.06, "refractive_index": 4.411, "tauc_gap_ev": 0.566, "bulk_modulus_gpa": 16.022, "shear_modulus_gpa": 7.363, "hse06_gap_between_levels_at_gamma_ev": 0.511, "failures": ["It gave no response to a field. Its ε∞ was very uneven or far too large, as a level in the gap can make it, and is left out."], "structure_from_the_learned_potential": {"cubic_cell_side_angstrom": 15.094, "positions_angstrom": {"Sb": [[9.975, 4.347, 12.2], [13.038, 5.481, 14.461], [10.017, 7.992, 8.685], [3.939, 9.177, 12.32], [8.067, 10.53, 12.929], [0.018, 11.37, 12.187]], "Si": [[9.199, 0.205, 12.688], [6.088, 4.068, 7.845], [1.8, 10.244, 0.341], [14.539, 2.151, 2.253], [7.998, 1.969, 5.415], [1.958, 7.206, 6.441], [6.45, 14.768, 3.092], [6.792, 8.603, 1.713], [0.439, 5.752, 3.3], [8.924, 13.009, 0.319], [1.797, 3.3, 0.597], [9.886, 6.747, 2.602], [7.407, 5.831, 8.622]], "Te": [[0.961, 14.229, 0.13], [0.292, 2.961, 7.678], [12.095, 7.366, 1.558], [10.327, 11.034, 14.829], [13.367, 1.332, 8.418], [5.175, 10.446, 2.315], [0.486, 13.342, 10.203], [13.906, 13.582, 13.719], [1.774, 9.308, 5.101], [9.344, 1.933, 3.286], [0.907, 11.454, 8.203], [5.891, 10.521, 10.601], [10.32, 15.086, 14.923], [6.016, 6.315, 2.358], [14.671, 2.42, 14.806], [6.827, 0.945, 13.011], [1.912, 2.082, 2.798], [6.365, 6.677, 10.807], [12.473, 10.771, 11.064], [7.924, 12.458, 7.323], [8.408, 5.316, 1.128], [6.478, 4.002, 5.359], [4.183, 14.045, 2.253], [13.17, 0.118, 2.757], [13.649, 1.5, 11.293], [11.206, 12.25, 4.22], [3.018, 11.57, 13.645], [12.062, 1.334, 5.139], [8.834, 7.771, 11.447], [1.575, 9.077, 10.613], [6.78, 8.375, 14.272], [3.213, 13.166, 4.775], [2.366, 1.288, 6.816], [6.859, 1.995, 9.085], [8.925, 9.075, 2.954], [10.32, 1.781, 11.084], [6.332, 11.042, 5.47], [1.292, 7.433, 12.895], [11.707, 7.794, 13.489], [3.278, 8.56, 1.446], [13.709, 11.411, 5.016], [5.391, 13.214, 10.976], [11.56, 7.682, 5.942], [0.139, 6.948, 8.235], [13.502, 4.175, 3.328], [10.036, 10.95, 8.33], [6.703, 12.822, 14.238], [7.616, 7.896, 7.218], [13.314, 5.643, 6.793], [4.079, 7.479, 7.77], [2.212, 5.138, 4.998], [13.12, 4.663, 11.335], [10.893, 3.733, 14.899], [0.922, 14.594, 5.234], [7.297, 3.685, 13.173], [13.294, 11.255, 1.282], [0.821, 11.918, 2.032], [3.929, 2.588, 14.639], [4.074, 4.144, 12.294], [9.612, 1.895, 7.319], [1.315, 1.51, 11.492], [1.423, 5.775, 0.932], [6.349, 0.04, 5.593], [4.026, 14.05, 8.649], [1.305, 4.331, 11.831], [13.225, 10.92, 7.764], [8.219, 12.924, 2.787], [11.96, 13.504, 10.78], [9.171, 13.326, 11.096], [14.702, 8.113, 3.643], [14.693, 9.216, 14.619], [12.696, 7.456, 10.84], [9.749, 4.998, 8.895], [6.913, 1.811, 1.895], [10.521, 14.227, 6.086], [4.22, 1.39, 9.988], [4.153, 10.57, 7.094], [3.747, 4.656, 8.576], [10.09, 5.586, 4.853]]}}, "structure_relaxed_by_dft": {"cubic_cell_side_angstrom": 15.25, "positions_angstrom": {"Sb": [[9.698, 4.445, 12.87], [13.184, 5.807, 14.282], [10.249, 7.93, 8.771], [3.594, 9.738, 12.911], [7.766, 10.656, 12.95], [14.916, 11.573, 12.259]], "Si": [[9.237, 0.332, 12.809], [6.414, 3.812, 7.937], [1.489, 11.089, 0.542], [14.593, 2.137, 2.271], [8.138, 1.707, 5.44], [2.214, 6.952, 6.515], [6.424, 14.733, 3.237], [6.752, 8.724, 1.633], [0.657, 5.644, 3.298], [8.797, 13.156, 0.312], [1.902, 3.175, 0.786], [10.02, 7.135, 2.714], [7.775, 5.577, 8.719]], "Te": [[0.937, 15.121, 14.172], [0.214, 2.902, 6.874], [12.265, 7.843, 1.747], [10.345, 11.344, 14.813], [13.709, 1.164, 8.056], [5.309, 10.695, 2.297], [0.186, 13.397, 10.113], [13.726, 14.018, 13.629], [2.19, 9.069, 5.151], [9.403, 1.662, 3.25], [1.0, 11.261, 8.484], [5.504, 10.525, 10.986], [10.17, 0.023, 15.124], [6.121, 6.446, 2.446], [14.887, 2.489, 14.953], [6.816, 1.008, 13.174], [1.78, 1.753, 2.852], [6.992, 6.149, 11.082], [12.275, 10.873, 11.226], [7.712, 11.791, 8.231], [8.62, 5.435, 1.447], [6.822, 3.876, 5.443], [4.107, 14.061, 2.437], [13.081, 0.208, 2.607], [14.249, 1.364, 10.873], [11.873, 12.019, 4.208], [2.576, 12.36, 13.853], [11.935, 1.216, 5.097], [9.027, 7.995, 11.461], [1.311, 9.107, 11.23], [6.628, 8.405, 14.361], [3.255, 13.003, 4.866], [2.725, 1.505, 6.632], [7.213, 1.623, 9.007], [8.871, 9.381, 2.85], [10.463, 2.096, 11.521], [6.421, 10.896, 5.874], [0.954, 7.611, 13.638], [11.443, 8.022, 14.342], [3.028, 9.32, 1.451], [14.507, 11.461, 4.874], [5.117, 13.524, 10.832], [11.978, 7.801, 6.12], [0.436, 6.794, 8.296], [13.714, 4.307, 3.191], [10.259, 10.944, 8.068], [6.636, 13.005, 14.263], [7.733, 7.718, 7.421], [13.626, 5.643, 6.936], [4.264, 7.176, 7.989], [2.355, 4.874, 5.038], [12.922, 5.297, 11.461], [11.199, 3.962, 0.008], [1.137, 14.563, 5.649], [7.348, 3.532, 14.19], [13.112, 12.289, 0.757], [0.436, 12.824, 2.052], [3.769, 2.299, 14.643], [3.924, 4.513, 12.966], [9.841, 1.677, 7.315], [1.534, 2.266, 10.631], [1.949, 5.658, 1.088], [6.508, 14.998, 5.738], [3.383, 14.845, 8.685], [1.301, 4.701, 12.063], [13.845, 10.457, 7.455], [8.229, 12.952, 2.798], [11.847, 13.616, 10.465], [9.134, 13.664, 11.125], [15.18, 7.994, 3.71], [14.69, 9.731, 15.008], [12.972, 7.953, 10.545], [10.226, 4.98, 8.684], [6.797, 1.63, 2.056], [11.093, 13.919, 6.03], [4.817, 1.176, 10.502], [4.224, 10.099, 7.303], [4.008, 4.166, 8.54], [10.307, 5.925, 4.918]]}}, "run_times": ["melt and quench on a learned NEP in LAMMPS, and an anneal on PET-MAD-S 1.6, 6 runs (97 to 102 atoms): 849 to 942 s each on 4 vCPUs (AMD EPYC).", "r²SCAN+rVV10 relaxation in VASP, 6 runs (97 to 102 atoms): 1,300 to 3,199 s each on 16 vCPUs (AMD EPYC).", "r²SCAN response to a field in VASP, with no result, 2 runs: 87 to 128 s each on 16 vCPUs (AMD EPYC, Intel Xeon).", "r²SCAN+rVV10 elastic constants in VASP, 5 runs (97 to 102 atoms): 884 to 1,965 s each on 16 vCPUs (AMD EPYC).", "HSE06 levels in VASP, 4 runs (97 to 102 atoms): 167 to 258 s each on 16 vCPUs (AMD EPYC, Intel Xeon).", "r²SCAN optical spectrum in VASP, 4 runs (97 to 102 atoms): 517 to 844 s each on 16 vCPUs (AMD EPYC, Intel Xeon).", "r²SCAN response to a field in VASP, 2 runs (98 to 102 atoms): 7,586 to 18,657 s each on 16 vCPUs (AMD EPYC).", "r²SCAN+rVV10 force constants in VASP (98 atoms): 1,052 s on 16 vCPUs (AMD EPYC)."]}